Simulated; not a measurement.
{"formula": "Cd(C4H3N2Cl)2(SCN)2", "space_group": "P-1", "property": "relaxed structure and formation energy", "method": {"name": "r²SCAN+rVV10", "program": "dft", "known_error": "On molecular and organic crystals with hydrogen in our tests, none with a Hubbard U, it put 14 formation energies 0.1 eV per atom below their measured enthalpies, and made volumes 5% too small, on average. Its competing phases and elements may have used one too. Put on one zero, their energies agreed within 0.13 meV per atom in nine of ten, but about one magnetic run in fifty ended in another state."}, "notes": ["The hull is built from a list of measured and predicted phases of these elements, in the same method. Most of those were relaxed by a learned potential and then loosely by DFT, which in a few left the potential's cell as it was.", "The formation energy leaves out zero-point energy, which matters with so much hydrogen.", "An organic compound can lie far above the hull and still keep, since its bonds change only over high barriers.", "A label such as C1 counts that element's sites, in the structure's order.", "Our list of phases has no other structure of this formula, so none was compared.", "The gap in r²SCAN+rVV10 is typically 20 to 30% too narrow, by our tests."], "structure": {"cell": {"a": 5.637, "b": 6.65, "c": 11.056, "alpha": 77.33, "beta": 81.14, "gamma": 73.01}, "sites": [["Cd", "1a", 0, 0, 0], ["C", "2i", 0.0388, 0.5843, 0.2246], ["C", "2i", 0.1152, 0.4401, 0.3325], ["C", "2i", 0.3053, 0.7703, 0.2501], ["C", "2i", 0.3727, 0.6264, 0.3586], ["C", "2i", 0.406, 0.2247, 0.066], ["N", "2i", 0.1356, 0.75, 0.1848], ["N", "2i", 0.2438, 0.2086, 0.0167], ["N", "2i", 0.2756, 0.4604, 0.4006], ["H", "2i", 0.0957, 0.4337, 0.8299], ["H", "2i", 0.3858, 0.9037, 0.2163], ["H", "2i", 0.5052, 0.6459, 0.4138], ["S", "2i", 0.3717, 0.7559, 0.8627], ["Cl", "2i", -0.0048, 0.2205, 0.3795]], "relaxed_in": "r²SCAN+rVV10", "before_relaxation": {"source": "a measured one from the Crystallography Open Database", "space_group": "P-1", "cell": {"a": 5.715, "b": 6.762, "c": 11.291, "alpha": 76.9, "beta": 82.64, "gamma": 73.07}, "sites": [["Cd", "1a", 0, 0, 0], ["C", "2i", 0.0473, 0.5818, 0.2234], ["C", "2i", 0.1252, 0.4426, 0.3298], ["C", "2i", 0.3027, 0.7699, 0.2508], ["C", "2i", 0.3718, 0.6294, 0.356], ["C", "2i", 0.4108, 0.2182, 0.0647], ["N", "2i", 0.136, 0.7497, 0.184], ["N", "2i", 0.2466, 0.2003, 0.0217], ["N", "2i", 0.2817, 0.4623, 0.3977], ["H", "2i", 0.066, 0.4409, 0.8206], ["H", "2i", 0.3726, 0.8819, 0.2247], ["H", "2i", 0.4856, 0.6502, 0.4005], ["S", "2i", 0.3593, 0.7609, 0.8708], ["Cl", "2i", 0.008, 0.2266, 0.3773]]}}, "values": {"formation_energy_eV_per_atom": 0.022, "energy_above_hull_meV_per_atom": 349, "cohesive_energy_eV_per_atom": 4.79, "band_gap_eV": 2.6, "gap_is_direct": false, "least_direct_gap_eV": 2.62, "density_g_per_cm3": 1.97, "volume_Å3_per_atom": 14.26, "magnetic_order": "none", "dimensions_of_bonding": 1, "is_polar": false, "nearest_neighbours_Å": {"C–H": 1.08, "C–N": 1.17, "C–S": 1.63, "C–Cl": 1.73, "Cd–N": 2.27}, "neighbours": {"Cd": "4 N (2 at 2.27 and 2 at 2.40 Å) and 2 S at 2.73 Å [CdN₄S₂ octahedron]", "C1, C3 and C4": "1 H at 1.08 to 1.09 Å, 1 N at 1.33 to 1.34 Å and 1 C at 1.39 Å (N–C–C 119 to 122°)", "C2": "1 N at 1.31 Å, 1 C at 1.39 Å (N–C–C 124°) and 1 Cl at 1.73 Å", "C5": "1 N at 1.17 Å and 1 S at 1.63 Å (N–C–S 179°)", "N1": "2 C at 1.33 and 1.34 Å (118° apart) and 1 Cd at 2.40 Å", "N2": "1 C at 1.17 Å and 1 Cd at 2.27 Å (C–N–Cd 147°)", "N3": "2 C at 1.31 and 1.34 Å (116° apart)", "H1, H2 and H3": "1 C at 1.08 to 1.09 Å", "S": "1 C at 1.63 Å and 1 Cd at 2.73 Å (C–S–Cd 94°)", "Cl": "1 C at 1.73 Å"}, "lowest_mixture_of_other_formulas": [{"formula": "C", "share_of_atoms": 0.37}, {"formula": "NH4Cl", "space_group": "P-43m", "share_of_atoms": 0.278, "formation_energy_eV_per_atom": -0.706, "structure_is_from": "the Materials Project"}, {"formula": "N2", "space_group": "P4_2/mnm", "share_of_atoms": 0.167, "formation_energy_eV_per_atom": -0.047, "structure_is_from": "the Materials Project"}, {"formula": "NH4CdCl3", "space_group": "Pnma", "share_of_atoms": 0.083, "formation_energy_eV_per_atom": -0.954, "structure_is_from": "the Materials Project"}, {"formula": "CdS", "space_group": "P6_3mc", "share_of_atoms": 0.056, "formation_energy_eV_per_atom": -0.786, "structure_is_from": "the Materials Project"}, {"formula": "S", "share_of_atoms": 0.046}], "energy_above_that_mixture_meV_per_atom": 349}, "measured": ["Measured at an unlisted temperature: a = 5.715 Å, b = 6.762 Å, c = 11.291 Å, α = 76.90°, β = 82.64° and γ = 73.07° (Acta Crystallographica E, 2013; COD 2237600). The relaxed volume is 5.1% smaller. In the measured cell, the relaxed fractional coordinates put every atom but H within 0.12 Å of its measured place, and every H within 0.20 Å. A measured place of H is often rough, above all where it was found with X-rays, which hardly see H and put it too near the atom that it is bonded to.", "Measured: volume 15.03 Å³/atom (293 K, diffraction)."], "notes_on_the_results": {"notes": ["DFT reaches this structure both by itself and after a learned potential has taken the relaxation's first steps. No distortion of lower symmetry was looked for, except any that an order of spins or orbitals brings, so the crystal may be unstable against one.", "Its volume ends 5% smaller than in the measured structure from which it began. The calculation leaves out thermal and zero-point expansion.", "The strongest bonds, judged by their lengths, form chains, and the shortest contact between those is H–H at 2.41 Å. Between atoms other than H it is C–C at 3.30 Å.", "The formation energy is relative to hcp Cd, graphite, N₂ molecules, H₂ molecules, orthorhombic S₈ and Cl₂ molecules.", "No moments survive from a start with parallel spins.", "The band gap is indirect, from the zone-boundary point k = (0.5, 0, 0.5) to the zone-boundary point k = (0.5, 0, 0). At their nearest, the two edges' k-points lie 0.29 Å⁻¹ apart. The least direct gap lies at the zone-boundary point k = (0.5, 0, 0). Here k is in the reciprocal axes of the conventional cell."]}, "run_times": {"relaxation_and_ground_state": ["The learned potential PET-MAD, first guess at the structure, which DFT may not use (27 atoms): 13 s on 4 vCPUs (Intel Xeon).", "r²SCAN+rVV10 single point, 2 runs (27 atoms, 24 k-points, spin-polarised): 9 to 10 s each on 16 vCPUs (AMD EPYC).", "r²SCAN+rVV10 relaxation, 4 runs (27 atoms): from 11 s (18 k-points, 8 steps) to 25 s (24 k-points, 13 steps) on 16 vCPUs (AMD EPYC), summing to 70 s.", "r²SCAN+rVV10 single point with band energies, 2 runs (27 atoms, 24 k-points): 9 s (bands at 51 k-points) and 14 s (bands at 107 k-points) on 16 vCPUs (AMD EPYC).", "Together these used 31 vCPU-minutes."]}}